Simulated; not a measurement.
{"series": "Sb on In in In₂O₃", "what_changes": "the dopant's concentration, and with it the shape of its ordered array", "about": "These values are gathered from the members' own records, and the series may have further members that aren't given here. A pair of members is compared in the methods that have both. The methods disagree on it if two put it in opposite orders, each by more than any stated margin, and it's otherwise too close to tell if one is within that margin. Signs are counted likewise. A percentage is null where the mean size is within the margin. Agreement between methods doesn't show that they're right.", "quantities": [{"quantity": "free electrons for each dopant, with holes negative", "methods_and_checks": ["Plane-wave PAW calculations in VASP 6.6.1 (our patched build) of ordered supercells with the undoped lattice, on r²SCAN's structures (with rVV10 in a layered host), with no spin–orbit coupling. Our own script unfolds their bands onto the host's."], "members": [{"member": "1.56% of the In sites (4.8×10²⁰ cm⁻³)", "note": "It takes the site In 8b, beside 6 O. In r²SCAN, TASK and LAK its effect on the Fermi level is uncertain.", "r²SCAN": 2.0, "TASK": 2.0, "LAK": 2.0}, {"member": "3.12% of the In sites (9.5×10²⁰ cm⁻³)", "note": "It takes the site In 8b, beside 6 O. Another site or form lies close, and the other methods might prefer it. In HSE06, r²SCAN, TASK and LAK its effect on the Fermi level is uncertain.", "HSE06": 2.0, "r²SCAN": 2.0, "TASK": 2.0, "LAK": 2.0}, {"member": "6.25% of the In sites (1.9×10²¹ cm⁻³)", "note": "It takes the site In 8b, beside 6 O. In HSE06, r²SCAN, TASK and LAK a band edge isn't well defined.", "HSE06": 0.0, "r²SCAN": 0.0, "TASK": 0.0, "LAK": 0.0}], "agreement": {"margin": 0.15, "all methods": {"on_each_member's_sign": {"agree": 2, "disagree": 0, "too_close_to_tell": 1}, "on_each_pair's_order": {"agree": 2, "disagree": 0, "too_close_to_tell": 1}}, "TASK against r²SCAN": {"on_each_member's_sign": {"agree": 2, "disagree": 0, "too_close_to_tell": 1}, "on_each_pair's_order": {"agree": 2, "disagree": 0, "too_close_to_tell": 1}, "mean_difference": 0.0, "mean_absolute_difference_as_percent_of_the_mean_size": 0.0, "mean_absolute_difference_in_changes_between_members_as_percent_of_their_mean_size": 0.0}, "LAK against r²SCAN": {"on_each_member's_sign": {"agree": 2, "disagree": 0, "too_close_to_tell": 1}, "on_each_pair's_order": {"agree": 2, "disagree": 0, "too_close_to_tell": 1}, "mean_difference": 0.0, "mean_absolute_difference_as_percent_of_the_mean_size": 0.0, "mean_absolute_difference_in_changes_between_members_as_percent_of_their_mean_size": 0.0}, "HSE06 against r²SCAN": {"on_each_member's_sign": {"agree": 1, "disagree": 0, "too_close_to_tell": 1}, "on_each_pair's_order": {"agree": 1, "disagree": 0}, "mean_difference": 0.0, "mean_absolute_difference_as_percent_of_the_mean_size": 0.0, "mean_absolute_difference_in_changes_between_members_as_percent_of_their_mean_size": 0.0}}}, {"quantity": "the change in the gap between the host's band edges, at the undoped lattice, in eV", "methods_and_checks": ["Plane-wave PAW calculations in VASP 6.6.1 (our patched build) of ordered supercells with the undoped lattice, on r²SCAN's structures (with rVV10 in a layered host), with no spin–orbit coupling. Our own script unfolds their bands onto the host's. None of these functionals has the carriers' dynamical screening, which narrows a real doped crystal's gap, and only the hybrid has part of their exchange. The gap's narrowing by carriers missed our check: for Si in β-Ga₂O₃ and Zn in GaAs, HSE06 gave only about 12% of that inferred from measurements, and the meta-GGAs about 5%. For 11 isovalent dopants in tetrahedral hosts and In₂O₃, HSE06's change of gap, with the lattice free, always had the measured sign, and a median error of 0.02 eV, or 18% (15 to 34% in the meta-GGAs). It missed our check on the differences between one host's dopants. The array's shape matters. For 147 dopants in two shapes of cell, scaled to one concentration, r²SCAN's change of gap differed by a median of 0.012 eV (28% of it), and for one in ten by over 0.04 eV, or more than its own size. The edges are the host's own, at 0.19 of the way from Γ to H and at Γ, and each is the mean of any states that the dopant splits, at one k-point of the cell. Its own states, a split-off one or another valley may lie further into the gap."], "members": [{"member": "1.56% of the In sites (4.8×10²⁰ cm⁻³)", "note": "It takes the site In 8b, beside 6 O. In r²SCAN, TASK and LAK its effect on the Fermi level is uncertain.", "r²SCAN": -0.099, "TASK": -0.141, "LAK": -0.092}, {"member": "3.12% of the In sites (9.5×10²⁰ cm⁻³)", "note": "It takes the site In 8b, beside 6 O. Another site or form lies close, and the other methods might prefer it. In HSE06, r²SCAN, TASK and LAK its effect on the Fermi level is uncertain.", "HSE06": -0.347, "r²SCAN": -0.159, "TASK": -0.24, "LAK": -0.147}, {"member": "6.25% of the In sites (1.9×10²¹ cm⁻³)", "note": "It takes the site In 8b, beside 6 O. In HSE06, r²SCAN, TASK and LAK a band edge isn't well defined."}], "agreement": {"margin": 0.01, "all methods": {"on_each_member's_sign": {"agree": 2, "disagree": 0}, "on_each_pair's_order": {"agree": 1, "disagree": 0}}, "TASK against r²SCAN": {"on_each_member's_sign": {"agree": 2, "disagree": 0}, "on_each_pair's_order": {"agree": 1, "disagree": 0}, "mean_difference": -0.0615, "mean_absolute_difference_as_percent_of_the_mean_size": 47.7, "mean_absolute_difference_in_changes_between_members_as_percent_of_their_mean_size": 65.0}, "LAK against r²SCAN": {"on_each_member's_sign": {"agree": 2, "disagree": 0}, "on_each_pair's_order": {"agree": 1, "disagree": 0}, "mean_difference": 0.0095, "mean_absolute_difference_as_percent_of_the_mean_size": 7.4, "mean_absolute_difference_in_changes_between_members_as_percent_of_their_mean_size": 8.3}}}, {"quantity": "the change in the gap once the lattice is free, in eV", "methods_and_checks": ["Plane-wave PAW calculations in VASP 6.6.1 (our patched build) of ordered supercells with the undoped lattice, on r²SCAN's structures (with rVV10 in a layered host), with no spin–orbit coupling. Our own script unfolds their bands onto the host's. None of these functionals has the carriers' dynamical screening, which narrows a real doped crystal's gap, and only the hybrid has part of their exchange. The gap's narrowing by carriers missed our check: for Si in β-Ga₂O₃ and Zn in GaAs, HSE06 gave only about 12% of that inferred from measurements, and the meta-GGAs about 5%. For 11 isovalent dopants in tetrahedral hosts and In₂O₃, HSE06's change of gap, with the lattice free, always had the measured sign, and a median error of 0.02 eV, or 18% (15 to 34% in the meta-GGAs). It missed our check on the differences between one host's dopants. The array's shape matters. For 147 dopants in two shapes of cell, scaled to one concentration, r²SCAN's change of gap differed by a median of 0.012 eV (28% of it), and for one in ten by over 0.04 eV, or more than its own size. The edges are the host's own, at 0.19 of the way from Γ to H and at Γ, and each is the mean of any states that the dopant splits, at one k-point of the cell. Its own states, a split-off one or another valley may lie further into the gap. To that is added the undoped host's change of gap, in r²SCAN, under the strain that would free the doped cell."], "members": [{"member": "1.56% of the In sites (4.8×10²⁰ cm⁻³)", "note": "It takes the site In 8b, beside 6 O. In r²SCAN, TASK and LAK its effect on the Fermi level is uncertain.", "r²SCAN": -0.12, "TASK": -0.161, "LAK": -0.113}, {"member": "3.12% of the In sites (9.5×10²⁰ cm⁻³)", "note": "It takes the site In 8b, beside 6 O. Another site or form lies close, and the other methods might prefer it. In HSE06, r²SCAN, TASK and LAK its effect on the Fermi level is uncertain.", "HSE06": -0.387, "r²SCAN": -0.198, "TASK": -0.279, "LAK": -0.186}, {"member": "6.25% of the In sites (1.9×10²¹ cm⁻³)", "note": "It takes the site In 8b, beside 6 O. In HSE06, r²SCAN, TASK and LAK a band edge isn't well defined."}], "agreement": {"margin": 0.01, "all methods": {"on_each_member's_sign": {"agree": 2, "disagree": 0}, "on_each_pair's_order": {"agree": 1, "disagree": 0}}, "TASK against r²SCAN": {"on_each_member's_sign": {"agree": 2, "disagree": 0}, "on_each_pair's_order": {"agree": 1, "disagree": 0}, "mean_difference": -0.061, "mean_absolute_difference_as_percent_of_the_mean_size": 38.4, "mean_absolute_difference_in_changes_between_members_as_percent_of_their_mean_size": 51.3}, "LAK against r²SCAN": {"on_each_member's_sign": {"agree": 2, "disagree": 0}, "on_each_pair's_order": {"agree": 1, "disagree": 0}, "mean_difference": 0.0095, "mean_absolute_difference_as_percent_of_the_mean_size": 6.0, "mean_absolute_difference_in_changes_between_members_as_percent_of_their_mean_size": 6.4}}}, {"quantity": "the Fermi level's depth into the conduction band, in eV", "methods_and_checks": ["Plane-wave PAW calculations in VASP 6.6.1 (our patched build) of ordered supercells with the undoped lattice, on r²SCAN's structures (with rVV10 in a layered host), with no spin–orbit coupling. Our own script unfolds their bands onto the host's. The rise of the absorption edge, or of the Fermi level over the valence edge, missed our check: for 10 donors in oxides and GaN, HSE06's was always above the measured one, by a median of 0.24 eV, or 82%, and the meta-GGAs' by 0.23 to 0.29 eV. It had the right order in 39 of the 41 pairs of one lab's samples that differ by over 0.05 eV. Between two shapes of cell, for 120 donors and acceptors in r²SCAN, the dopant's effect on the Fermi level differed by a median of 0.006 eV (2% of its depth), and for one in ten by over 0.04 eV (9%). Its effect on the mass differed by under 4% of the mass for nine in ten."], "members": [{"member": "1.56% of the In sites (4.8×10²⁰ cm⁻³)", "note": "It takes the site In 8b, beside 6 O. In r²SCAN, TASK and LAK its effect on the Fermi level is uncertain.", "r²SCAN": 1.188, "TASK": 1.085, "LAK": 1.152}, {"member": "3.12% of the In sites (9.5×10²⁰ cm⁻³)", "note": "It takes the site In 8b, beside 6 O. Another site or form lies close, and the other methods might prefer it. In HSE06, r²SCAN, TASK and LAK its effect on the Fermi level is uncertain.", "HSE06": 1.779, "r²SCAN": 1.686, "TASK": 1.586, "LAK": 1.65}], "agreement": {"margin": 0.03, "all methods": {"on_each_member's_sign": {"agree": 2, "disagree": 0}, "on_each_pair's_order": {"agree": 1, "disagree": 0}}, "TASK against r²SCAN": {"on_each_member's_sign": {"agree": 2, "disagree": 0}, "on_each_pair's_order": {"agree": 1, "disagree": 0}, "mean_difference": -0.101, "mean_absolute_difference_as_percent_of_the_mean_size": 7.1, "mean_absolute_difference_in_changes_between_members_as_percent_of_their_mean_size": 0.6}, "LAK against r²SCAN": {"on_each_member's_sign": {"agree": 2, "disagree": 0}, "on_each_pair's_order": {"agree": 1, "disagree": 0}, "mean_difference": -0.036, "mean_absolute_difference_as_percent_of_the_mean_size": 2.5, "mean_absolute_difference_in_changes_between_members_as_percent_of_their_mean_size": 0.0}}}, {"quantity": "the electrons' optical mass, in free electron masses", "methods_and_checks": ["Plane-wave PAW calculations in VASP 6.6.1 (our patched build) of ordered supercells with the undoped lattice, on r²SCAN's structures (with rVV10 in a layered host), with no spin–orbit coupling. Our own script unfolds their bands onto the host's. The masses missed our check against measured plasma energies: for 10 pairs of host and dopant, HSE06's median error was 32%, and the meta-GGAs' 19 to 34%. In HSE06, Mo in In₂O₃ got no mass, and counts as a miss. P in Ge was within 1%, Sn in In₂O₃ about 10% too light, C in GaAs 45% too heavy, and Nb in SrTiO₃ 65% too light. Two labs' masses for Al in ZnO themselves differ by a factor of 1.8. Between two shapes of cell, for 120 donors and acceptors in r²SCAN, the dopant's effect on the Fermi level differed by a median of 0.006 eV (2% of its depth), and for one in ten by over 0.04 eV (9%). Its effect on the mass differed by under 4% of the mass for nine in ten."], "members": [{"member": "1.56% of the In sites (4.8×10²⁰ cm⁻³)", "note": "It takes the site In 8b, beside 6 O. In r²SCAN, TASK and LAK its effect on the Fermi level is uncertain.", "r²SCAN": 0.381, "TASK": 0.381, "LAK": 0.384}, {"member": "3.12% of the In sites (9.5×10²⁰ cm⁻³)", "note": "It takes the site In 8b, beside 6 O. Another site or form lies close, and the other methods might prefer it. In HSE06, r²SCAN, TASK and LAK its effect on the Fermi level is uncertain.", "HSE06": 0.425, "r²SCAN": 0.467, "TASK": 0.462, "LAK": 0.465}], "agreement": {"margin": 0.03, "all methods": {"on_each_member's_sign": {"agree": 2, "disagree": 0}, "on_each_pair's_order": {"agree": 1, "disagree": 0}}, "TASK against r²SCAN": {"on_each_member's_sign": {"agree": 2, "disagree": 0}, "on_each_pair's_order": {"agree": 1, "disagree": 0}, "mean_difference": -0.0025, "mean_absolute_difference_as_percent_of_the_mean_size": 0.6, "mean_absolute_difference_in_changes_between_members_as_percent_of_their_mean_size": 5.8}, "LAK against r²SCAN": {"on_each_member's_sign": {"agree": 2, "disagree": 0}, "on_each_pair's_order": {"agree": 1, "disagree": 0}, "mean_difference": 0.0005, "mean_absolute_difference_as_percent_of_the_mean_size": 0.6, "mean_absolute_difference_in_changes_between_members_as_percent_of_their_mean_size": 5.8}}}, {"quantity": "the electrons' optical mass over that of the undoped host's rigid bands with as many, less one, in %", "methods_and_checks": ["Plane-wave PAW calculations in VASP 6.6.1 (our patched build) of ordered supercells with the undoped lattice, on r²SCAN's structures (with rVV10 in a layered host), with no spin–orbit coupling. Our own script unfolds their bands onto the host's. Between two shapes of cell, for 120 donors and acceptors in r²SCAN, the dopant's effect on the Fermi level differed by a median of 0.006 eV (2% of its depth), and for one in ten by over 0.04 eV (9%). Its effect on the mass differed by under 4% of the mass for nine in ten."], "members": [{"member": "1.56% of the In sites (4.8×10²⁰ cm⁻³)", "note": "It takes the site In 8b, beside 6 O. In r²SCAN, TASK and LAK its effect on the Fermi level is uncertain.", "r²SCAN": -2.0, "TASK": -4.0, "LAK": -2.0}, {"member": "3.12% of the In sites (9.5×10²⁰ cm⁻³)", "note": "It takes the site In 8b, beside 6 O. Another site or form lies close, and the other methods might prefer it. In HSE06, r²SCAN, TASK and LAK its effect on the Fermi level is uncertain.", "HSE06": -3.0, "r²SCAN": 1.0, "TASK": 0.0, "LAK": 1.0}], "agreement": {"margin": 8.0, "all methods": {"on_each_member's_sign": {"agree": 0, "disagree": 0, "too_close_to_tell": 2}, "on_each_pair's_order": {"agree": 0, "disagree": 0, "too_close_to_tell": 1}}, "TASK against r²SCAN": {"on_each_member's_sign": {"agree": 0, "disagree": 0, "too_close_to_tell": 2}, "on_each_pair's_order": {"agree": 0, "disagree": 0, "too_close_to_tell": 1}, "mean_difference": -1.5, "mean_absolute_difference_as_percent_of_the_mean_size": null, "mean_absolute_difference_in_changes_between_members_as_percent_of_their_mean_size": null}, "LAK against r²SCAN": {"on_each_member's_sign": {"agree": 0, "disagree": 0, "too_close_to_tell": 2}, "on_each_pair's_order": {"agree": 0, "disagree": 0, "too_close_to_tell": 1}, "mean_difference": 0.0, "mean_absolute_difference_as_percent_of_the_mean_size": null, "mean_absolute_difference_in_changes_between_members_as_percent_of_their_mean_size": null}}}, {"quantity": "the rise of the vertical absorption edge with electrons, at the undoped lattice, in eV", "methods_and_checks": ["Plane-wave PAW calculations in VASP 6.6.1 (our patched build) of ordered supercells with the undoped lattice, on r²SCAN's structures (with rVV10 in a layered host), with no spin–orbit coupling. Our own script unfolds their bands onto the host's. None of these functionals has the carriers' dynamical screening, which narrows a real doped crystal's gap, and only the hybrid has part of their exchange. The rise of the absorption edge, or of the Fermi level over the valence edge, missed our check: for 10 donors in oxides and GaN, HSE06's was always above the measured one, by a median of 0.24 eV, or 82%, and the meta-GGAs' by 0.23 to 0.29 eV. It had the right order in 39 of the 41 pairs of one lab's samples that differ by over 0.05 eV."], "members": [{"member": "1.56% of the In sites (4.8×10²⁰ cm⁻³)", "note": "It takes the site In 8b, beside 6 O. In r²SCAN, TASK and LAK its effect on the Fermi level is uncertain.", "r²SCAN": 1.101, "TASK": 0.959, "LAK": 1.069}, {"member": "3.12% of the In sites (9.5×10²⁰ cm⁻³)", "note": "It takes the site In 8b, beside 6 O. Another site or form lies close, and the other methods might prefer it. In HSE06, r²SCAN, TASK and LAK its effect on the Fermi level is uncertain.", "HSE06": 1.453, "r²SCAN": 1.548, "TASK": 1.371, "LAK": 1.522}], "agreement": {"margin": 0.03, "all methods": {"on_each_member's_sign": {"agree": 2, "disagree": 0}, "on_each_pair's_order": {"agree": 1, "disagree": 0}}, "TASK against r²SCAN": {"on_each_member's_sign": {"agree": 2, "disagree": 0}, "on_each_pair's_order": {"agree": 1, "disagree": 0}, "mean_difference": -0.16, "mean_absolute_difference_as_percent_of_the_mean_size": 12.0, "mean_absolute_difference_in_changes_between_members_as_percent_of_their_mean_size": 7.8}, "LAK against r²SCAN": {"on_each_member's_sign": {"agree": 2, "disagree": 0}, "on_each_pair's_order": {"agree": 1, "disagree": 0}, "mean_difference": -0.029, "mean_absolute_difference_as_percent_of_the_mean_size": 2.2, "mean_absolute_difference_in_changes_between_members_as_percent_of_their_mean_size": 1.3}}}, {"quantity": "the lattice's mean linear strain over the dopants' density, in Å³", "methods_and_checks": ["r²SCAN in VASP 6.6.1 (our patched build): the stress of an ordered supercell, relaxed at the undoped lattice, over the host's stiffness. Against measured lattices, for 17 dopants in Si, Ge, diamond, GaAs, GaSb and two oxides, the median error in the strain over the dopants' density was 0.25 Å³, or 9%, with every sign right, which passed our check. In those oxides, Nb's in SrTiO₃ was 1% too large, and Sn's in In₂O₃ 37% too small. It has no layered host."], "members": [{"member": "1.56% of the In sites (4.8×10²⁰ cm⁻³)", "note": "It takes the site In 8b, beside 6 O. In r²SCAN, TASK and LAK its effect on the Fermi level is uncertain.", "r²SCAN": 2.54}, {"member": "3.12% of the In sites (9.5×10²⁰ cm⁻³)", "note": "It takes the site In 8b, beside 6 O. Another site or form lies close, and the other methods might prefer it. In HSE06, r²SCAN, TASK and LAK its effect on the Fermi level is uncertain.", "r²SCAN": 2.4}, {"member": "6.25% of the In sites (1.9×10²¹ cm⁻³)", "note": "It takes the site In 8b, beside 6 O. In HSE06, r²SCAN, TASK and LAK a band edge isn't well defined.", "r²SCAN": 2.09}]}]}